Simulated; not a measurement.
{"formula": "Ti2Ta3Ge3", "space_group": "P6_3/mcm", "property": "relaxed structure and formation energy", "method": {"name": "r²SCAN", "program": "our DFT code", "known_error": "On alloys and other crystals with few anions or none in our tests, it missed measured formation enthalpies by 0.05 eV per atom and volumes by 1.5% on average. Its competing phases and elements may have used any of our builds. Put on one zero, their energies agreed within 0.13 meV per atom in nine of ten, but about one magnetic run in fifty ended in another state."}, "notes": ["A learned potential took the relaxation's first steps, and DFT finished it. No distortion of lower symmetry was looked for, except any that an order of spins or orbitals brings, so the crystal may be unstable against one.", "The values with spin–orbit coupling rest on a further run, with no atom moved. All the others leave it out. In our tests on six compounds, our DFT code and VASP differed by 0.01 eV per atom on average in the coupling's effect on the formation energy.", "The hull is built from a list of measured and predicted phases of these elements, in the same method. Most of those were relaxed by a learned potential and then loosely by DFT, which in a few left the potential's cell as it was.", "In our tests the cohesive energies of 22 transition metals missed by 0.4 eV per atom on average, and a compound carries its elements' errors in proportion.", "The states at the Fermi level are averaged over about 0.1 eV.", "The formation energy is relative to ω-Ti (lower in r²SCAN than its usual form), bcc Ta and diamond Ge.", "Our list of phases has no other structure of this formula, so none was compared."], "structure": {"cell": {"a": 7.575, "c": 5.173}, "sites": [["Ti", "4d", "1/3", "2/3", 0], ["Ta", "6g", 0.231, 0, 0.25], ["Ge", "6g", 0.5967, 0, 0.25]], "relaxed_in": "r²SCAN", "before_relaxation": {"source": "a guess, made by putting other elements into another crystal's structure, and relaxing or resizing it with learned potentials", "space_group": "P6_3/mcm", "cell": {"a": 7.556, "c": 5.167}, "sites": [["Ti", "4d", "1/3", "2/3", 0], ["Ta", "6g", 0.2317, 0, 0.25], ["Ge", "6g", 0.597, 0, 0.25]]}}, "values": {"formation_energy_eV_per_atom": -0.52, "energy_above_hull_meV_per_atom": 30, "cohesive_energy_eV_per_atom": 6.13, "band_gap_eV": 0.0, "states_at_fermi_level_per_eV_per_atom": 0.87, "unenhanced_sommerfeld_coefficient_mJ_per_K2_per_mol_of_atoms": 2.06, "density_g_per_cm3": 11.06, "volume_Å3_per_atom": 16.07, "magnetic_order": "none", "formation_energy_with_spin_orbit_eV_per_atom": -0.531, "band_gap_with_spin_orbit_eV": 0.0, "states_at_fermi_level_with_spin_orbit_per_eV_per_atom": 0.73, "dimensions_of_bonding": 3, "is_polar": false, "nearest_neighbours_Å": {"Ti–Ti": 2.59, "Ti–Ge": 2.64, "Ta–Ge": 2.66}, "neighbours": {"Ti": "2 Ti at 2.59 Å, 6 Ge at 2.64 Å and 6 Ta at 3.26 Å", "Ta": "5 Ge (2 at 2.66, 1 at 2.77 and 2 at 2.90 Å), 6 Ta (2 at 3.03 and 4 at 3.12 Å) and 4 Ti at 3.26 Å", "Ge": "4 Ti at 2.64 Å, 5 Ta (2 at 2.66, 1 at 2.77 and 2 at 2.90 Å) and 2 Ge at 2.97 Å"}, "lowest_mixture_of_other_formulas": [{"formula": "Ta5Ge3", "space_group": "I4/mcm", "share_of_atoms": 0.6, "formation_energy_eV_per_atom": -0.418, "structure_is_from": "our own calculations"}, {"formula": "Ti5Ge3", "space_group": "P6_3/mcm", "share_of_atoms": 0.4, "formation_energy_eV_per_atom": -0.75, "structure_is_from": "the Materials Project"}], "energy_above_that_mixture_meV_per_atom": 30}, "notes_on_the_results": {"notes": ["The relaxed crystal is itself among the listed phases, one built by analogy with a form of Zr₃Ti₂Ge₃.", "No lower state came from starting with parallel or opposed spins. The first, coarse run had moments, which died in the relaxation."]}, "run_times": {"relaxation_and_ground_state": ["The learned potential PET-MAD, first guess at the structure, which DFT may not use (16 atoms): 14 s on 4 vCPUs (AMD EPYC).", "Our DFT code, r²SCAN single point, 10 runs (16 atoms): from 13 s (175 k-points, light settings) to 44 s (175 k-points, spin-polarised, light settings) on 4 vCPUs (AMD EPYC), summing to 4.3 min.", "Our DFT code, r²SCAN single point, 9 runs (spin-polarised, light settings): from 14 s (16 atoms, 175 k-points) to 59 s (32 atoms, 126 k-points) on 16 vCPUs (AMD EPYC), summing to 3.7 min.", "Our DFT code, r²SCAN relaxation, 2 runs (16 atoms, 175 k-points, spin-polarised, 5 steps): 19 to 25 s each on 16 vCPUs (AMD EPYC).", "Our DFT code, r²SCAN single point with band energies (16 atoms, 216 k-points, bands at 104 k-points): 18 s on 16 vCPUs (AMD EPYC).", "Our DFT code, r²SCAN single point with density of states (16 atoms, 96 k-points, 768-point k-mesh for the density of states): 10 s on 16 vCPUs (AMD EPYC).", "Our DFT code, r²SCAN+SOC single point with density of states (16 atoms, 96 k-points, 768-point k-mesh for the density of states): 27 s on 16 vCPUs (AMD EPYC).", "Together these used 1.7 vCPU-hours."]}}